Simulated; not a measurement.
{"formula": "BaCu2AlSe4", "space_group": "I222", "property": "Bader charges", "method": {"name": "r²SCAN+rVV10, with Bader's analysis of the density", "program": "our DFT code", "known_error": "In our tests on over 100 crystals, our DFT code's and VASP's mean charges of an element differed by 0.01 e in the median, and by about 0.3 e at most, in perchlorates, where our DFT code's match a calculation with all the electrons."}, "notes": ["A Bader charge is not an oxidation state: in a salt it's usually smaller, and in an alloy it also counts how the atoms share the space.", "Our own script averages the atoms' charges, and gives any maximum of the density on a bond between two like atoms of a non-metal or metalloid to those atoms.", "Electrons between the atoms, as in an electride, count as an atom's unless the density has a maximum there."], "caution": "The crystal's structure or ground state is in some doubt; see the notes after the results.", "structure": {"cell": {"a": 6.582, "b": 7.252, "c": 8.135}, "sites": [["Ba", "2a", 0, 0, 0], ["Cu", "4j", 0, 0.5, 0.1617], ["Al", "2c", 0, 0, 0.5], ["Se", "8k", 0.2133, 0.1891, 0.3337]], "relaxed_in": "r²SCAN+rVV10", "starting_structure": "a calculated one from the Alexandria database"}, "values": {"mean_charges_e": {"Ba": 1.46, "Cu": 0.43, "Al": 2.23, "Se": -1.14}, "mean_basin_volumes_Å3": {"Ba": 25.8, "Cu": 16.0, "Al": 5.9, "Se": 32.6}}, "ground_state": {"method": "r²SCAN+rVV10", "program": "our DFT code", "energy_above_hull_meV_per_atom": 92, "magnetic_order": "none"}, "notes_on_the_results": {"notes": ["The remaining notes are on the crystal's structure and ground state.", "Started from a learned potential's guess instead, DFT relaxes the crystal into another form, with space group I-42m and 23.64 Å³ per atom, which is 8 meV per atom lower, and which the energy above the hull doesn't count."]}, "run_times": {"this_property": ["Our DFT code, r²SCAN+rVV10 single point with Bader charges (8 atoms, 500 k-points): 19 s on 16 vCPUs (AMD EPYC)."]}}